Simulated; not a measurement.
{"series": "Loss of Ph from GaPhZ2 as a radical, in the gas", "what_changes": "the ligand Z, which stays", "about": "These values are gathered from the members' own records, and the series may have further members that aren't given here. A pair of members is compared in the methods that have both. The methods disagree on it if two put it in opposite orders, each by more than any stated margin, and it's otherwise too close to tell if one is within that margin. Signs are counted likewise. A percentage is null where the mean size is within the margin. Agreement between methods doesn't show that they're right.", "quantities": [{"quantity": "the reaction's enthalpy at 298 K, in kJ/mol", "methods_and_checks": ["Single points, in Gaussian bases, on PBE0-D3(BJ) structures, with shared vibrational and spin–orbit terms. CCSD(T) is in a triple-zeta basis, with MP2's correction to quadruple zeta. A member may never have been made. The check that follows covers only the members that are marked as within it. On 36 measured main-group bond enthalpies (nearly all to H, halogens or alkyls, and none of them to Ga or In), ωB97M-V is off by a mean of 10 kJ/mol (3.1%), and passes the marks that were set beforehand."], "members": [{"member": "GaH2Ph (Z = H)", "ωB97M-V": 364.7, "PBE0-D3(BJ)": 352.4, "r²SCAN-D4": 337.7, "ωB97M(2)": 372.8, "CCSD(T)": 370.4}, {"member": "GaMe2Ph (Z = Me)", "ωB97M-V": 365.8, "PBE0-D3(BJ)": 352.0, "r²SCAN-D4": 336.3, "ωB97M(2)": 373.1, "CCSD(T)": 371.2}, {"member": "GaPh3 (Z = Ph)", "ωB97M-V": 373.1, "PBE0-D3(BJ)": 358.1, "r²SCAN-D4": 341.1, "ωB97M(2)": 379.3, "CCSD(T)": 377.2}, {"member": "GaPhCl2 (Z = Cl)", "ωB97M-V": 359.3, "PBE0-D3(BJ)": 346.8, "r²SCAN-D4": 331.4, "ωB97M(2)": 368.3, "CCSD(T)": 367.3}], "agreement": {"margin": 4.0, "all methods": {"on_each_member's_sign": {"agree": 4, "disagree": 0}, "on_each_pair's_order": {"agree": 2, "disagree": 0, "too_close_to_tell": 4}}, "PBE0-D3(BJ) against ωB97M-V": {"on_each_member's_sign": {"agree": 4, "disagree": 0}, "on_each_pair's_order": {"agree": 5, "disagree": 0, "too_close_to_tell": 1}, "mean_difference": -13.4, "mean_absolute_difference_as_percent_of_the_mean_size": 3.7, "mean_absolute_difference_in_changes_between_members_as_percent_of_their_mean_size": 22.1}, "r²SCAN-D4 against ωB97M-V": {"on_each_member's_sign": {"agree": 4, "disagree": 0}, "on_each_pair's_order": {"agree": 4, "disagree": 0, "too_close_to_tell": 2}, "mean_difference": -29.1, "mean_absolute_difference_as_percent_of_the_mean_size": 8.0, "mean_absolute_difference_in_changes_between_members_as_percent_of_their_mean_size": 39.1}, "ωB97M(2) against ωB97M-V": {"on_each_member's_sign": {"agree": 4, "disagree": 0}, "on_each_pair's_order": {"agree": 5, "disagree": 0, "too_close_to_tell": 1}, "mean_difference": 7.65, "mean_absolute_difference_as_percent_of_the_mean_size": 2.1, "mean_absolute_difference_in_changes_between_members_as_percent_of_their_mean_size": 21.6}, "CCSD(T) against ωB97M-V": {"on_each_member's_sign": {"agree": 4, "disagree": 0}, "on_each_pair's_order": {"agree": 3, "disagree": 0, "too_close_to_tell": 3}, "mean_difference": 5.8, "mean_absolute_difference_as_percent_of_the_mean_size": 1.6, "mean_absolute_difference_in_changes_between_members_as_percent_of_their_mean_size": 28.2}}}, {"quantity": "the length of the bond that breaks, in Å", "methods_and_checks": ["Relaxed in PBE0-D3(BJ), in the DFT code. On 33 measured gas-phase bond lengths, PBE0-D3(BJ) is off by a mean of 0.009 Å (0.5%), and passes the marks that were set beforehand."], "members": [{"member": "GaH2Ph (Z = H)", "PBE0-D3(BJ)": 1.939}, {"member": "GaMe2Ph (Z = Me)", "PBE0-D3(BJ)": 1.955}, {"member": "GaPh3 (Z = Ph)", "PBE0-D3(BJ)": 1.947}, {"member": "GaPhCl2 (Z = Cl)", "PBE0-D3(BJ)": 1.916}]}]}